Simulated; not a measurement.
{"material": "amorphous Hf₀.₆Si₀.₄O₁.₄₅N₀.₃₆ on GaN", "family": "amorphous insulators on GaN and silicon carbide", "design": {"channel": "GaN", "host": "Hf", "guest": "Si", "share": 0.4, "nitrogen": 0.2}, "what": "one periodic stack of amorphous Hf₀.₆Si₀.₄O₁.₄₅N₀.₃₆ and GaN(0001), with two interfaces", "formula": "Ga120Hf24H18N136O65Si16", "method": "Quenched from the melt with the learned potential PET-MAD, and partly relaxed in r²SCAN with the channel's inner planes held. The barriers use this stack's line-up, HSE06 edges for the channel, and dielectric-dependent PBE0 edges for the vibrating glass. The channel is two mirrored halves, whose backs are capped with hydrogen and face each other across a gap.", "check_against_measurements": {"summary": "Barriers for holes were compared with 18 photoemission values from three groups, mostly of simple oxides on GaN. A change of insulator within one group's values was 0.63 eV off, against 1.03 eV for predicting no change, but among the metal oxides alone it was hardly better than predicting no change. Barriers for electrons failed the same check (1.6 eV off, no better than no change), and oxynitrides, the interface's own dipole and the other properties are unchecked.", "properties": {"barrier for holes": {"bar": "missed, with an error in a change of 0.63 eV, where 0.5 was allowed and predicting no change gives 1.03", "least_change_taken_as_resolved": "0.65 eV"}}, "failed": {"barrier for electrons": "an error in a change of 1.63 eV, against a bar of 0.50 and 1.60 for predicting no change"}}, "known_limit": "Against 12 measured cases on GaN and SiC, ten of this method's conduction edges were within about 0.8 eV, as often high as low. MgO's was about 3 eV too low, and that of an oxide of Al and Ti 1.5 eV too high. So a change in the barrier for electrons between insulators was no better than predicting none.", "caveats": ["By our own rule, a cell is partly crystallised if its cations' strongest Bragg peak is over half a perfect crystal's. Glassy ones have 0.15 to 0.4 of it, and some lie between.", "The hybrid's gaps of these glasses can miss those of real films by about 2 eV either way. Silica's is 9.9 eV against a measured 8.9 (Afanas'ev and Stesmans, 2000), and MgO's barriers on GaN are 2.3 eV for holes and 0.1 for electrons, against a measured 1.2 and 2.8 (Supardan and colleagues, 2019)."], "against_photoemission": "This very pair wasn't compared. In the check's HfO₂ on GaN, the barrier for holes is 0.31 eV above the median of 2 series of measurements (whose values span 1.3 eV). Nitrogen moves the valence edge, and this design may miss by another amount.", "quench_ps": 13.8, "partly_crystallised": false, "strongest_bragg_peak_of_the_cations": 0.212, "barriers_ev": {"electrons": 2.438, "holes": 0.144}, "r2scan_gap_at_one_k_point_ev": 1.651, "largest_force_left_ev_angstrom": 0.075, "structure_from_learned_potential": {"lattice_angstrom": [[9.567, 5.524, 0.0], [-9.567, 5.524, 0.0], [0.0, 0.0, 45.234]], "sites_fractional": [["Ga", 0.9948, 0.4892, 0.6223], ["Ga", 0.1663, 0.8281, 0.6203], ["Ga", 0.9967, 0.9932, 0.6188], ["Ga", 0.1618, 0.3285, 0.6213], ["Ga", 0.3267, 0.6607, 0.6229], ["Ga", 0.3299, 0.1608, 0.6189], ["Ga", 0.5001, 0.4966, 0.619], ["Ga", 0.6601, 0.8256, 0.6182], ["Ga", 0.4994, 0.9981, 0.6202], ["Ga", 0.6654, 0.3311, 0.6222], ["Ga", 0.8298, 0.664, 0.6179], ["Ga", 0.8282, 0.159, 0.6171], ["N", 0.1607, 0.6573, 0.6073], ["N", 0.3316, 0.9964, 0.6055], ["N", 0.1634, 0.1632, 0.6067], ["N", 0.3308, 0.4956, 0.6073], ["N", 0.4925, 0.8276, 0.6067], ["N", 0.499, 0.3284, 0.6066], ["N", 0.6622, 0.6612, 0.6046], ["N", 0.8294, 0.9922, 0.605], ["N", 0.6637, 0.1661, 0.6059], ["N", 0.8319, 0.4954, 0.6071], ["N", 0.9996, 0.8289, 0.6052], ["N", 0.9975, 0.3265, 0.6059], ["Ga", 0.166, 0.6651, 0.5636], ["Ga", 0.3331, 0.9993, 0.5626], ["Ga", 0.1663, 0.1668, 0.5629], ["Ga", 0.3329, 0.4999, 0.5635], ["Ga", 0.4981, 0.8323, 0.5631], ["Ga", 0.5006, 0.3327, 0.5629], ["Ga", 0.6661, 0.666, 0.5619], ["Ga", 0.833, 0.9989, 0.5621], ["Ga", 0.6656, 0.167, 0.5627], ["Ga", 0.8335, 0.4987, 0.5633], ["Ga", 0.0006, 0.8329, 0.5624], ["Ga", 0.0005, 0.3333, 0.5627], ["N", 0.0, 0.5, 0.5487], ["N", 0.1667, 0.8333, 0.5487], ["N", 0.0, 0.0, 0.5487], ["N", 0.1667, 0.3333, 0.5487], ["N", 0.3333, 0.6667, 0.5487], ["N", 0.3333, 0.1667, 0.5487], ["N", 0.5, 0.5, 0.5487], ["N", 0.6667, 0.8333, 0.5487], ["N", 0.5, 0.0, 0.5487], ["N", 0.6667, 0.3333, 0.5487], ["N", 0.8333, 0.6667, 0.5487], ["N", 0.8333, 0.1667, 0.5487], ["Ga", 0.0, 0.5, 0.5054], ["Ga", 0.1667, 0.8333, 0.5054], ["Ga", 0.0, 0.0, 0.5054], ["Ga", 0.1667, 0.3333, 0.5054], ["Ga", 0.3333, 0.6667, 0.5054], ["Ga", 0.3333, 0.1667, 0.5054], ["Ga", 0.5, 0.5, 0.5054], ["Ga", 0.6667, 0.8333, 0.5054], ["Ga", 0.5, 0.0, 0.5054], ["Ga", 0.6667, 0.3333, 0.5054], ["Ga", 0.8333, 0.6667, 0.5054], ["Ga", 0.8333, 0.1667, 0.5054], ["N", 0.1667, 0.6667, 0.4913], ["N", 0.3333, 1.0, 0.4913], ["N", 0.1667, 0.1667, 0.4913], ["N", 0.3333, 0.5, 0.4913], ["N", 0.5, 0.8333, 0.4913], ["N", 0.5, 0.3333, 0.4913], ["N", 0.6667, 0.6667, 0.4913], ["N", 0.8333, 1.0, 0.4913], ["N", 0.6667, 0.1667, 0.4913], ["N", 0.8333, 0.5, 0.4913], ["N", 0.0, 0.8333, 0.4913], ["N", 1.0, 0.3333, 0.4913], ["Ga", 0.1667, 0.6667, 0.448], ["Ga", 0.3333, 1.0, 0.448], ["Ga", 0.1667, 0.1667, 0.448], ["Ga", 0.3333, 0.5, 0.448], ["Ga", 0.5, 0.8333, 0.448], ["Ga", 0.5, 0.3333, 0.448], ["Ga", 0.6667, 0.6667, 0.448], ["Ga", 0.8333, 1.0, 0.448], ["Ga", 0.6667, 0.1667, 0.448], ["Ga", 0.8333, 0.5, 0.448], ["Ga", 0.0, 0.8333, 0.448], ["Ga", 1.0, 0.3333, 0.448], ["N", 0.0, 0.5, 0.4339], ["N", 0.1667, 0.8333, 0.4339], ["N", 0.0, 0.0, 0.4339], ["N", 0.1667, 0.3333, 0.4339], ["N", 0.3333, 0.6667, 0.4339], ["N", 0.3333, 0.1667, 0.4339], ["N", 0.5, 0.5, 0.4339], ["N", 0.6667, 0.8333, 0.4339], ["N", 0.5, 0.0, 0.4339], ["N", 0.6667, 0.3333, 0.4339], ["N", 0.8333, 0.6667, 0.4339], ["N", 0.8333, 0.1667, 0.4339], ["Ga", 0.0, 0.5, 0.3906], ["Ga", 0.1667, 0.8333, 0.3906], ["Ga", 0.0, 0.0, 0.3906], ["Ga", 0.1667, 0.3333, 0.3906], ["Ga", 0.3333, 0.6667, 0.3906], ["Ga", 0.3333, 0.1667, 0.3906], ["Ga", 0.5, 0.5, 0.3906], ["Ga", 0.6667, 0.8333, 0.3906], ["Ga", 0.5, 0.0, 0.3906], ["Ga", 0.6667, 0.3333, 0.3906], ["Ga", 0.8333, 0.6667, 0.3906], ["Ga", 0.8333, 0.1667, 0.3906], ["N", 0.1667, 0.6667, 0.3765], ["N", 0.3333, 1.0, 0.3765], ["N", 0.1667, 0.1667, 0.3765], ["N", 0.3333, 0.5, 0.3765], ["N", 0.5, 0.8333, 0.3765], ["N", 0.5, 0.3333, 0.3765], ["N", 0.6667, 0.6667, 0.3765], ["N", 0.8333, 1.0, 0.3765], ["N", 0.6667, 0.1667, 0.3765], ["N", 0.8333, 0.5, 0.3765], ["N", 0.0, 0.8333, 0.3765], ["N", 1.0, 0.3333, 0.3765], ["H", 0.3333, 1.0, 0.3539], ["H", 0.1667, 0.1667, 0.3539], ["H", 0.3333, 0.5, 0.3539], ["H", 0.5, 0.8333, 0.3539], ["H", 0.6667, 0.6667, 0.3539], ["H", 0.6667, 0.1667, 0.3539], ["H", 0.8333, 0.5, 0.3539], ["H", 0.0, 0.8333, 0.3539], ["H", 1.0, 0.3333, 0.3539], ["Ga", 0.0014, 0.5048, 0.0009], ["Ga", 0.1857, 0.8321, 0.9987], ["Ga", 0.0052, 0.0007, 0.0005], ["Ga", 0.1613, 0.3325, 0.9972], ["Ga", 0.3306, 0.6771, 0.0004], ["Ga", 0.3327, 0.1726, 0.0028], ["Ga", 0.5014, 0.5016, 0.0041], ["Ga", 0.6678, 0.8311, 0.0026], ["Ga", 0.5018, 0.9987, 0.9978], ["Ga", 0.6614, 0.3326, 0.9976], ["Ga", 0.8364, 0.6695, 0.0], ["Ga", 0.8328, 0.1721, 0.001], ["N", 0.1614, 0.6629, 0.017], ["N", 0.3393, 0.0059, 0.013], ["N", 0.1646, 0.1719, 0.0149], ["N", 0.3305, 0.5041, 0.0116], ["N", 0.5054, 0.8378, 0.0152], ["N", 0.5032, 0.3364, 0.0163], ["N", 0.6705, 0.6684, 0.0163], ["N", 0.8345, 0.0037, 0.0127], ["N", 0.6656, 0.1683, 0.0134], ["N", 0.8302, 0.498, 0.0124], ["N", 0.0105, 0.833, 0.0126], ["N", 0.9979, 0.3355, 0.0141], ["Ga", 0.1656, 0.6664, 0.0588], ["Ga", 0.3342, 0.0002, 0.057], ["Ga", 0.1662, 0.1679, 0.0576], ["Ga", 0.3316, 0.5003, 0.0567], ["Ga", 0.5006, 0.8344, 0.0578], ["Ga", 0.5014, 0.3334, 0.0585], ["Ga", 0.6677, 0.667, 0.0587], ["Ga", 0.8338, 0.0008, 0.0572], ["Ga", 0.666, 0.167, 0.0569], ["Ga", 0.8324, 0.4992, 0.0566], ["Ga", 0.002, 0.8329, 0.0566], ["Ga", 0.0002, 0.3339, 0.0574], ["N", 0.0, 0.5, 0.0716], ["N", 0.1667, 0.8333, 0.0716], ["N", 0.0, 0.0, 0.0716], ["N", 0.1667, 0.3333, 0.0716], ["N", 0.3333, 0.6667, 0.0716], ["N", 0.3333, 0.1667, 0.0716], ["N", 0.5, 0.5, 0.0716], ["N", 0.6667, 0.8333, 0.0716], ["N", 0.5, 0.0, 0.0716], ["N", 0.6667, 0.3333, 0.0716], ["N", 0.8333, 0.6667, 0.0716], ["N", 0.8333, 0.1667, 0.0716], ["Ga", 0.0, 0.5, 0.1148], ["Ga", 0.1667, 0.8333, 0.1148], ["Ga", 0.0, 0.0, 0.1148], ["Ga", 0.1667, 0.3333, 0.1148], ["Ga", 0.3333, 0.6667, 0.1148], ["Ga", 0.3333, 0.1667, 0.1148], ["Ga", 0.5, 0.5, 0.1148], ["Ga", 0.6667, 0.8333, 0.1148], ["Ga", 0.5, 0.0, 0.1148], ["Ga", 0.6667, 0.3333, 0.1148], ["Ga", 0.8333, 0.6667, 0.1148], ["Ga", 0.8333, 0.1667, 0.1148], ["N", 0.1667, 0.6667, 0.129], ["N", 0.3333, 1.0, 0.129], ["N", 0.1667, 0.1667, 0.129], ["N", 0.3333, 0.5, 0.129], ["N", 0.5, 0.8333, 0.129], ["N", 0.5, 0.3333, 0.129], ["N", 0.6667, 0.6667, 0.129], ["N", 0.8333, 1.0, 0.129], ["N", 0.6667, 0.1667, 0.129], ["N", 0.8333, 0.5, 0.129], ["N", 0.0, 0.8333, 0.129], ["N", 1.0, 0.3333, 0.129], ["Ga", 0.1667, 0.6667, 0.1722], ["Ga", 0.3333, 1.0, 0.1722], ["Ga", 0.1667, 0.1667, 0.1722], ["Ga", 0.3333, 0.5, 0.1722], ["Ga", 0.5, 0.8333, 0.1722], ["Ga", 0.5, 0.3333, 0.1722], ["Ga", 0.6667, 0.6667, 0.1722], ["Ga", 0.8333, 1.0, 0.1722], ["Ga", 0.6667, 0.1667, 0.1722], ["Ga", 0.8333, 0.5, 0.1722], ["Ga", 0.0, 0.8333, 0.1722], ["Ga", 1.0, 0.3333, 0.1722], ["N", 0.0, 0.5, 0.1864], ["N", 0.1667, 0.8333, 0.1864], ["N", 0.0, 0.0, 0.1864], ["N", 0.1667, 0.3333, 0.1864], ["N", 0.3333, 0.6667, 0.1864], ["N", 0.3333, 0.1667, 0.1864], ["N", 0.5, 0.5, 0.1864], ["N", 0.6667, 0.8333, 0.1864], ["N", 0.5, 0.0, 0.1864], ["N", 0.6667, 0.3333, 0.1864], ["N", 0.8333, 0.6667, 0.1864], ["N", 0.8333, 0.1667, 0.1864], ["Ga", 0.0, 0.5, 0.2297], ["Ga", 0.1667, 0.8333, 0.2297], ["Ga", 0.0, 0.0, 0.2297], ["Ga", 0.1667, 0.3333, 0.2297], ["Ga", 0.3333, 0.6667, 0.2297], ["Ga", 0.3333, 0.1667, 0.2297], ["Ga", 0.5, 0.5, 0.2297], ["Ga", 0.6667, 0.8333, 0.2297], ["Ga", 0.5, 0.0, 0.2297], ["Ga", 0.6667, 0.3333, 0.2297], ["Ga", 0.8333, 0.6667, 0.2297], ["Ga", 0.8333, 0.1667, 0.2297], ["N", 0.1667, 0.6667, 0.2438], ["N", 0.3333, 1.0, 0.2438], ["N", 0.1667, 0.1667, 0.2438], ["N", 0.3333, 0.5, 0.2438], ["N", 0.5, 0.8333, 0.2438], ["N", 0.5, 0.3333, 0.2438], ["N", 0.6667, 0.6667, 0.2438], ["N", 0.8333, 1.0, 0.2438], ["N", 0.6667, 0.1667, 0.2438], ["N", 0.8333, 0.5, 0.2438], ["N", 0.0, 0.8333, 0.2438], ["N", 1.0, 0.3333, 0.2438], ["H", 0.3333, 1.0, 0.2664], ["H", 0.1667, 0.1667, 0.2664], ["H", 0.3333, 0.5, 0.2664], ["H", 0.5, 0.8333, 0.2664], ["H", 0.6667, 0.6667, 0.2664], ["H", 0.6667, 0.1667, 0.2664], ["H", 0.8333, 0.5, 0.2664], ["H", 0.0, 0.8333, 0.2664], ["H", 1.0, 0.3333, 0.2664], ["N", 0.4148, 0.3113, 0.7205], ["O", 0.5136, 0.4848, 0.661], ["O", 0.2578, 0.1847, 0.8604], ["O", 0.3225, 0.0974, 0.7663], ["O", 0.1083, 0.3323, 0.9583], ["O", 0.159, 0.0739, 0.9136], ["Hf", 0.4996, 0.7071, 0.6918], ["O", 0.6255, 0.7742, 0.9619], ["N", 0.7296, 0.5197, 0.818], ["O", 0.0045, 0.0078, 0.9613], ["Hf", 0.3822, 0.7947, 0.8751], ["N", 0.4994, 0.0056, 0.8557], ["Hf", 0.7819, 0.8829, 0.8842], ["O", 0.837, 0.2494, 0.9541], ["O", 0.7787, 0.0164, 0.8414], ["Hf", 0.7869, 0.2616, 0.6867], ["Hf", 0.3315, 0.4223, 0.7508], ["O", 0.8008, 0.1284, 0.6576], ["Hf", 0.1777, 0.7194, 0.9316], ["Si", 0.7978, 0.691, 0.8267], ["Si", 0.5756, 0.4123, 0.7991], ["O", 0.984, 0.5949, 0.7836], ["O", 0.4743, 0.4607, 0.8625], ["O", 0.6399, 0.9088, 0.7077], ["O", 0.7372, 0.268, 0.8451], ["O", 0.6849, 0.3471, 0.6646], ["O", 0.9759, 0.9696, 0.66], ["N", 0.2483, 0.8088, 0.7682], ["O", 0.8706, 0.7097, 0.7524], ["Hf", 0.5638, 0.9607, 0.7409], ["O", 0.6662, 0.1727, 0.904], ["N", 0.3172, 0.789, 0.9688], ["N", 0.1756, 0.8419, 0.6618], ["O", 0.3207, 0.7835, 0.8304], ["O", 0.2895, 0.573, 0.7655], ["O", 0.7506, 0.7332, 0.8573], ["Si", 0.4802, 0.3285, 0.9474], ["Hf", 0.8497, 0.4137, 0.8139], ["Hf", 0.4098, 0.5061, 0.8987], ["O", 0.9825, 0.4362, 0.6624], ["N", 0.6174, 0.2997, 0.9551], ["O", 0.3431, 0.5087, 0.7055], ["Hf", 0.8183, 0.9771, 0.6831], ["O", 0.098, 0.8379, 0.9417], ["Si", 0.1462, 0.1688, 0.8877], ["O", 0.1651, 0.6719, 0.888], ["O", 0.7101, 0.4226, 0.7263], ["O", 0.2127, 0.2742, 0.7778], ["Hf", 0.5306, 0.2394, 0.7416], ["Hf", 0.9442, 0.2419, 0.7469], ["O", 0.1691, 0.3305, 0.6634], ["Hf", 0.2421, 0.146, 0.8036], ["Si", 0.2671, 0.6873, 0.7481], ["Si", 0.6109, 0.172, 0.8686], ["O", 0.6708, 0.1701, 0.725], ["N", 0.4157, 0.018, 0.7255], ["Hf", 0.1264, 0.7369, 0.8106], ["N", 0.4344, 0.2923, 0.8184], ["Hf", 0.1108, 0.4656, 0.8704], ["O", 0.5895, 0.0373, 0.957], ["N", 0.9738, 0.0798, 0.8781], ["Hf", 0.14, 0.4702, 0.6921], ["Si", 0.4154, 0.9567, 0.8228], ["O", 0.3157, 0.639, 0.664], ["Hf", 0.4896, 0.8303, 0.9381], ["Si", 0.6721, 0.1936, 0.9397], ["Si", 0.2694, 0.9495, 0.7475], ["Si", 0.6597, 0.6528, 0.9476], ["Hf", 0.0039, 0.8137, 0.6818], ["N", 0.9797, 0.7909, 0.8229], ["O", 0.0022, 0.4003, 0.9085], ["O", 0.3291, 0.1637, 0.6615], ["O", 0.0341, 0.526, 0.9585], ["O", 0.5346, 0.4958, 0.9627], ["O", 0.132, 0.6061, 0.7257], ["O", 0.5215, 0.2502, 0.8729], ["N", 0.6254, 0.6448, 0.7133], ["O", 0.3414, 0.2198, 0.9645], ["O", 0.6507, 0.816, 0.659], ["Hf", 0.3413, 0.004, 0.6819], ["O", 0.435, 0.3518, 0.9158], ["O", 0.5848, 0.8576, 0.8962], ["O", 0.0304, 0.5445, 0.8364], ["O", 0.8812, 0.143, 0.7084], ["O", 0.5285, 0.9865, 0.7956], ["O", 0.3985, 0.767, 0.7242], ["O", 0.9095, 0.6265, 0.7025], ["O", 0.889, 0.3513, 0.7732], ["O", 0.5807, 0.8069, 0.7663], ["O", 0.1319, 0.3343, 0.7271], ["O", 0.8023, 0.6712, 0.9604], ["Si", 0.9845, 0.8686, 0.7409], ["O", 0.0338, 0.9587, 0.7714], ["Hf", 0.6674, 0.6842, 0.7578], ["Si", 0.0385, 0.9445, 0.9329], ["N", 0.0266, 0.0741, 0.8181], ["O", 0.8924, 0.8595, 0.9148], ["O", 0.7921, 0.0639, 0.768], ["O", 0.6248, 0.3116, 0.7813], ["O", 0.1983, 0.3374, 0.8927], ["Hf", 0.3451, 0.3388, 0.6826], ["Hf", 0.6946, 0.5315, 0.6905], ["Hf", 0.6927, 0.9425, 0.8005], ["O", 0.82, 0.6757, 0.6584], ["O", 0.364, 0.8802, 0.9135], ["O", 0.3227, 0.586, 0.867], ["O", 0.8998, 0.8994, 0.7152], ["N", 0.5281, 0.4978, 0.7742], ["N", 0.774, 0.8029, 0.8006], ["Hf", 0.9182, 0.5352, 0.7418], ["O", 0.617, 0.6427, 0.9138], ["N", 0.1323, 0.9026, 0.7226], ["Si", 0.9521, 0.1285, 0.844], ["O", 0.934, 0.3837, 0.7162], ["Si", 0.9547, 0.9123, 0.8042], ["Si", 0.4282, 0.3015, 0.8555], ["Si", 0.0021, 0.3735, 0.9432], ["O", 0.2772, 0.9741, 0.817], ["O", 0.4973, 0.0158, 0.6608], ["O", 0.008, 0.2957, 0.8421], ["O", 0.3559, 0.6356, 0.9252]]}, "structure_after_r2scan": {"lattice_angstrom": [[9.567, 5.524, 0.0], [-9.567, 5.524, 0.0], [0.0, 0.0, 45.234]], "sites_fractional": [["Ga", 0.9974, 0.4916, 0.6224], ["Ga", 0.1687, 0.8311, 0.6207], ["Ga", 0.9983, 0.995, 0.6186], ["Ga", 0.1642, 0.3308, 0.6215], ["Ga", 0.3299, 0.6633, 0.623], ["Ga", 0.3319, 0.1627, 0.6191], ["Ga", 0.5029, 0.4988, 0.6193], ["Ga", 0.6626, 0.8282, 0.6185], ["Ga", 0.5005, 1.0, 0.6204], ["Ga", 0.6674, 0.3328, 0.6225], ["Ga", 0.8321, 0.6659, 0.6181], ["Ga", 0.83, 0.1611, 0.6172], ["N", 0.1633, 0.6599, 0.6074], ["N", 0.3335, 0.9986, 0.6053], ["N", 0.1654, 0.1652, 0.6066], ["N", 0.3335, 0.4977, 0.6072], ["N", 0.495, 0.8301, 0.6067], ["N", 0.5011, 0.3304, 0.6066], ["N", 0.6645, 0.6635, 0.6047], ["N", 0.831, 0.9944, 0.6049], ["N", 0.6652, 0.1678, 0.6059], ["N", 0.8339, 0.497, 0.607], ["N", 0.0015, 0.8306, 0.6051], ["N", 0.9996, 0.3285, 0.6058], ["Ga", 0.1662, 0.6654, 0.5639], ["Ga", 0.3333, 0.9996, 0.5628], ["Ga", 0.1666, 0.1672, 0.5631], ["Ga", 0.3332, 0.5002, 0.5637], ["Ga", 0.4983, 0.8326, 0.5634], ["Ga", 0.5009, 0.3329, 0.5631], ["Ga", 0.6663, 0.6662, 0.5621], ["Ga", 0.8331, 0.9991, 0.5622], ["Ga", 0.6656, 0.1671, 0.5629], ["Ga", 0.8337, 0.4989, 0.5635], ["Ga", 0.0008, 0.833, 0.5625], ["Ga", 0.0008, 0.3335, 0.5629], ["N", 0.0, 0.5, 0.5487], ["N", 0.1667, 0.8333, 0.5487], ["N", 0.0, 0.0, 0.5487], ["N", 0.1667, 0.3333, 0.5487], ["N", 0.3333, 0.6667, 0.5487], ["N", 0.3333, 0.1667, 0.5487], ["N", 0.5, 0.5, 0.5487], ["N", 0.6667, 0.8333, 0.5487], ["N", 0.5, 0.0, 0.5487], ["N", 0.6667, 0.3333, 0.5487], ["N", 0.8333, 0.6667, 0.5487], ["N", 0.8333, 0.1667, 0.5487], ["Ga", 0.0, 0.5, 0.5054], ["Ga", 0.1667, 0.8333, 0.5054], ["Ga", 0.0, 0.0, 0.5054], ["Ga", 0.1667, 0.3333, 0.5054], ["Ga", 0.3333, 0.6667, 0.5054], ["Ga", 0.3333, 0.1667, 0.5054], ["Ga", 0.5, 0.5, 0.5054], ["Ga", 0.6667, 0.8333, 0.5054], ["Ga", 0.5, 0.0, 0.5054], ["Ga", 0.6667, 0.3333, 0.5054], ["Ga", 0.8333, 0.6667, 0.5054], ["Ga", 0.8333, 0.1667, 0.5054], ["N", 0.1667, 0.6667, 0.4913], ["N", 0.3333, 1.0, 0.4913], ["N", 0.1667, 0.1667, 0.4913], ["N", 0.3333, 0.5, 0.4913], ["N", 0.5, 0.8333, 0.4913], ["N", 0.5, 0.3333, 0.4913], ["N", 0.6667, 0.6667, 0.4913], ["N", 0.8333, 1.0, 0.4913], ["N", 0.6667, 0.1667, 0.4913], ["N", 0.8333, 0.5, 0.4913], ["N", 0.0, 0.8333, 0.4913], ["N", 1.0, 0.3333, 0.4913], ["Ga", 0.1667, 0.6667, 0.448], ["Ga", 0.3333, 1.0, 0.448], ["Ga", 0.1667, 0.1667, 0.448], ["Ga", 0.3333, 0.5, 0.448], ["Ga", 0.5, 0.8333, 0.448], ["Ga", 0.5, 0.3333, 0.448], ["Ga", 0.6667, 0.6667, 0.448], ["Ga", 0.8333, 1.0, 0.448], ["Ga", 0.6667, 0.1667, 0.448], ["Ga", 0.8333, 0.5, 0.448], ["Ga", 0.0, 0.8333, 0.448], ["Ga", 1.0, 0.3333, 0.448], ["N", 0.0, 0.5, 0.4339], ["N", 0.1667, 0.8333, 0.4339], ["N", 0.0, 0.0, 0.4339], ["N", 0.1667, 0.3333, 0.4339], ["N", 0.3333, 0.6667, 0.4339], ["N", 0.3333, 0.1667, 0.4339], ["N", 0.5, 0.5, 0.4339], ["N", 0.6667, 0.8333, 0.4339], ["N", 0.5, 0.0, 0.4339], ["N", 0.6667, 0.3333, 0.4339], ["N", 0.8333, 0.6667, 0.4339], ["N", 0.8333, 0.1667, 0.4339], ["Ga", 0.0, 0.5, 0.3906], ["Ga", 0.1667, 0.8333, 0.3906], ["Ga", 0.0, 0.0, 0.3906], ["Ga", 0.1667, 0.3333, 0.3906], ["Ga", 0.3333, 0.6667, 0.3906], ["Ga", 0.3333, 0.1667, 0.3906], ["Ga", 0.5, 0.5, 0.3906], ["Ga", 0.6667, 0.8333, 0.3906], ["Ga", 0.5, 0.0, 0.3906], ["Ga", 0.6667, 0.3333, 0.3906], ["Ga", 0.8333, 0.6667, 0.3906], ["Ga", 0.8333, 0.1667, 0.3906], ["N", 0.1667, 0.6667, 0.3765], ["N", 0.3333, 1.0, 0.3765], ["N", 0.1667, 0.1667, 0.3765], ["N", 0.3333, 0.5, 0.3765], ["N", 0.5, 0.8333, 0.3765], ["N", 0.5, 0.3333, 0.3765], ["N", 0.6667, 0.6667, 0.3765], ["N", 0.8333, 1.0, 0.3765], ["N", 0.6667, 0.1667, 0.3765], ["N", 0.8333, 0.5, 0.3765], ["N", 0.0, 0.8333, 0.3765], ["N", 1.0, 0.3333, 0.3765], ["H", 0.3333, 1.0, 0.3539], ["H", 0.1667, 0.1667, 0.3539], ["H", 0.3333, 0.5, 0.3539], ["H", 0.5, 0.8333, 0.3539], ["H", 0.6667, 0.6667, 0.3539], ["H", 0.6667, 0.1667, 0.3539], ["H", 0.8333, 0.5, 0.3539], ["H", 0.0, 0.8333, 0.3539], ["H", 1.0, 0.3333, 0.3539], ["Ga", 0.0029, 0.5064, 0.0008], ["Ga", 0.1853, 0.8347, 0.9981], ["Ga", 0.0059, 0.0019, 0.0001], ["Ga", 0.1617, 0.3337, 0.997], ["Ga", 0.3327, 0.6803, 1.0], ["Ga", 0.3333, 0.1741, 0.0024], ["Ga", 0.5016, 0.5024, 0.004], ["Ga", 0.6687, 0.8322, 0.0029], ["Ga", 0.495, 0.9919, 0.9961], ["Ga", 0.6609, 0.3315, 0.9974], ["Ga", 0.8369, 0.67, 0.9999], ["Ga", 0.8317, 0.1723, 0.0008], ["N", 0.163, 0.6656, 0.0166], ["N", 0.3384, 0.0075, 0.0132], ["N", 0.1652, 0.1733, 0.0147], ["N", 0.331, 0.5053, 0.0116], ["N", 0.5071, 0.8382, 0.0155], ["N", 0.5041, 0.3378, 0.0162], ["N", 0.671, 0.6686, 0.0163], ["N", 0.8359, 0.0047, 0.0127], ["N", 0.663, 0.166, 0.0129], ["N", 0.8308, 0.4984, 0.0123], ["N", 0.0098, 0.834, 0.0126], ["N", 0.9978, 0.336, 0.014], ["Ga", 0.1658, 0.6668, 0.0584], ["Ga", 0.3343, 0.0004, 0.0568], ["Ga", 0.1663, 0.1682, 0.0574], ["Ga", 0.3315, 0.5006, 0.0564], ["Ga", 0.5008, 0.8347, 0.0578], ["Ga", 0.5014, 0.3335, 0.0583], ["Ga", 0.6678, 0.667, 0.0586], ["Ga", 0.834, 0.0012, 0.0571], ["Ga", 0.6652, 0.1663, 0.0564], ["Ga", 0.8323, 0.4992, 0.0564], ["Ga", 0.0021, 0.833, 0.0564], ["Ga", 0.0001, 0.3339, 0.0572], ["N", 0.0, 0.5, 0.0716], ["N", 0.1667, 0.8333, 0.0716], ["N", 0.0, 0.0, 0.0716], ["N", 0.1667, 0.3333, 0.0716], ["N", 0.3333, 0.6667, 0.0716], ["N", 0.3333, 0.1667, 0.0716], ["N", 0.5, 0.5, 0.0716], ["N", 0.6667, 0.8333, 0.0716], ["N", 0.5, 0.0, 0.0716], ["N", 0.6667, 0.3333, 0.0716], ["N", 0.8333, 0.6667, 0.0716], ["N", 0.8333, 0.1667, 0.0716], ["Ga", 0.0, 0.5, 0.1148], ["Ga", 0.1667, 0.8333, 0.1148], ["Ga", 0.0, 0.0, 0.1148], ["Ga", 0.1667, 0.3333, 0.1148], ["Ga", 0.3333, 0.6667, 0.1148], ["Ga", 0.3333, 0.1667, 0.1148], ["Ga", 0.5, 0.5, 0.1148], ["Ga", 0.6667, 0.8333, 0.1148], ["Ga", 0.5, 0.0, 0.1148], ["Ga", 0.6667, 0.3333, 0.1148], ["Ga", 0.8333, 0.6667, 0.1148], ["Ga", 0.8333, 0.1667, 0.1148], ["N", 0.1667, 0.6667, 0.129], ["N", 0.3333, 1.0, 0.129], ["N", 0.1667, 0.1667, 0.129], ["N", 0.3333, 0.5, 0.129], ["N", 0.5, 0.8333, 0.129], ["N", 0.5, 0.3333, 0.129], ["N", 0.6667, 0.6667, 0.129], ["N", 0.8333, 1.0, 0.129], ["N", 0.6667, 0.1667, 0.129], ["N", 0.8333, 0.5, 0.129], ["N", 0.0, 0.8333, 0.129], ["N", 1.0, 0.3333, 0.129], ["Ga", 0.1667, 0.6667, 0.1722], ["Ga", 0.3333, 1.0, 0.1722], ["Ga", 0.1667, 0.1667, 0.1722], ["Ga", 0.3333, 0.5, 0.1722], ["Ga", 0.5, 0.8333, 0.1722], ["Ga", 0.5, 0.3333, 0.1722], ["Ga", 0.6667, 0.6667, 0.1722], ["Ga", 0.8333, 1.0, 0.1722], ["Ga", 0.6667, 0.1667, 0.1722], ["Ga", 0.8333, 0.5, 0.1722], ["Ga", 0.0, 0.8333, 0.1722], ["Ga", 1.0, 0.3333, 0.1722], ["N", 0.0, 0.5, 0.1864], ["N", 0.1667, 0.8333, 0.1864], ["N", 0.0, 0.0, 0.1864], ["N", 0.1667, 0.3333, 0.1864], ["N", 0.3333, 0.6667, 0.1864], ["N", 0.3333, 0.1667, 0.1864], ["N", 0.5, 0.5, 0.1864], ["N", 0.6667, 0.8333, 0.1864], ["N", 0.5, 0.0, 0.1864], ["N", 0.6667, 0.3333, 0.1864], ["N", 0.8333, 0.6667, 0.1864], ["N", 0.8333, 0.1667, 0.1864], ["Ga", 0.0, 0.5, 0.2297], ["Ga", 0.1667, 0.8333, 0.2297], ["Ga", 0.0, 0.0, 0.2297], ["Ga", 0.1667, 0.3333, 0.2297], ["Ga", 0.3333, 0.6667, 0.2297], ["Ga", 0.3333, 0.1667, 0.2297], ["Ga", 0.5, 0.5, 0.2297], ["Ga", 0.6667, 0.8333, 0.2297], ["Ga", 0.5, 0.0, 0.2297], ["Ga", 0.6667, 0.3333, 0.2297], ["Ga", 0.8333, 0.6667, 0.2297], ["Ga", 0.8333, 0.1667, 0.2297], ["N", 0.1667, 0.6667, 0.2438], ["N", 0.3333, 1.0, 0.2438], ["N", 0.1667, 0.1667, 0.2438], ["N", 0.3333, 0.5, 0.2438], ["N", 0.5, 0.8333, 0.2438], ["N", 0.5, 0.3333, 0.2438], ["N", 0.6667, 0.6667, 0.2438], ["N", 0.8333, 1.0, 0.2438], ["N", 0.6667, 0.1667, 0.2438], ["N", 0.8333, 0.5, 0.2438], ["N", 0.0, 0.8333, 0.2438], ["N", 1.0, 0.3333, 0.2438], ["H", 0.3333, 1.0, 0.2664], ["H", 0.1667, 0.1667, 0.2664], ["H", 0.3333, 0.5, 0.2664], ["H", 0.5, 0.8333, 0.2664], ["H", 0.6667, 0.6667, 0.2664], ["H", 0.6667, 0.1667, 0.2664], ["H", 0.8333, 0.5, 0.2664], ["H", 0.0, 0.8333, 0.2664], ["H", 1.0, 0.3333, 0.2664], ["N", 0.429, 0.3202, 0.7196], ["O", 0.5202, 0.4891, 0.6609], ["O", 0.2656, 0.1943, 0.8604], ["O", 0.3359, 0.1093, 0.7664], ["O", 0.1125, 0.3374, 0.958], ["O", 0.167, 0.0814, 0.9134], ["Hf", 0.5074, 0.716, 0.6922], ["O", 0.63, 0.7783, 0.9623], ["N", 0.7403, 0.5321, 0.8182], ["O", 0.0099, 0.0126, 0.961], ["Hf", 0.39, 0.8069, 0.8744], ["N", 0.5089, 0.0172, 0.855], ["Hf", 0.7927, 0.8957, 0.8837], ["O", 0.8429, 0.2586, 0.9535], ["O", 0.7871, 0.024, 0.8414], ["Hf", 0.7975, 0.2708, 0.6867], ["Hf", 0.3453, 0.435, 0.7507], ["O", 0.8041, 0.1333, 0.6574], ["Hf", 0.189, 0.7266, 0.931], ["Si", 0.8096, 0.703, 0.8269], ["Si", 0.5871, 0.4232, 0.7995], ["O", 0.9912, 0.6057, 0.7837], ["O", 0.4794, 0.4694, 0.8628], ["O", 0.6494, 0.9186, 0.7077], ["O", 0.7462, 0.2787, 0.845], ["O", 0.6896, 0.3501, 0.6643], ["O", 0.977, 0.9726, 0.6593], ["N", 0.2576, 0.8183, 0.7681], ["O", 0.8846, 0.7238, 0.7518], ["Hf", 0.5755, 0.972, 0.741], ["O", 0.6748, 0.1814, 0.9034], ["N", 0.3301, 0.8046, 0.9696], ["N", 0.1782, 0.8509, 0.6618], ["O", 0.3316, 0.7941, 0.8297], ["O", 0.299, 0.5819, 0.7653], ["O", 0.7621, 0.7452, 0.8575], ["Si", 0.4832, 0.3322, 0.947], ["Hf", 0.8573, 0.4237, 0.8133], ["Hf", 0.4127, 0.5128, 0.8987], ["O", 0.9886, 0.442, 0.6623], ["N", 0.6204, 0.3031, 0.9547], ["O", 0.3519, 0.5165, 0.7052], ["Hf", 0.825, 0.9859, 0.6834], ["O", 0.1068, 0.8449, 0.9418], ["Si", 0.1546, 0.1776, 0.8877], ["O", 0.1733, 0.6844, 0.8875], ["O", 0.7217, 0.4336, 0.7271], ["O", 0.2298, 0.2859, 0.7771], ["Hf", 0.5426, 0.2509, 0.7424], ["Hf", 0.9528, 0.2516, 0.7465], ["O", 0.175, 0.3372, 0.6631], ["Hf", 0.252, 0.1565, 0.8034], ["Si", 0.2771, 0.6972, 0.7482], ["Si", 0.6194, 0.1832, 0.8682], ["O", 0.6831, 0.1827, 0.725], ["N", 0.4289, 0.03, 0.7258], ["Hf", 0.1346, 0.7463, 0.8107], ["N", 0.4446, 0.3021, 0.8184], ["Hf", 0.1175, 0.4769, 0.8699], ["O", 0.5995, 0.0429, 0.956], ["N", 0.9829, 0.0901, 0.8779], ["Hf", 0.1486, 0.478, 0.6922], ["Si", 0.4247, 0.9674, 0.8221], ["O", 0.3224, 0.6462, 0.6639], ["Hf", 0.5011, 0.8376, 0.9369], ["Si", 0.6784, 0.2001, 0.9391], ["Si", 0.283, 0.9611, 0.7478], ["Si", 0.6628, 0.6563, 0.9478], ["Hf", 0.0063, 0.8197, 0.6819], ["N", 0.9908, 0.8034, 0.8231], ["O", 0.012, 0.4134, 0.9086], ["O", 0.3327, 0.1699, 0.6611], ["O", 0.0422, 0.5334, 0.959], ["O", 0.5379, 0.4994, 0.9628], ["O", 0.1427, 0.6163, 0.7255], ["O", 0.5304, 0.2613, 0.873], ["N", 0.635, 0.6547, 0.7135], ["O", 0.3448, 0.2239, 0.9643], ["O", 0.6555, 0.8223, 0.659], ["Hf", 0.3432, 0.0114, 0.6829], ["O", 0.4384, 0.3582, 0.9158], ["O", 0.5899, 0.8636, 0.8955], ["O", 0.0391, 0.5552, 0.8362], ["O", 0.8919, 0.1549, 0.7075], ["O", 0.5374, 0.9956, 0.7947], ["O", 0.4086, 0.7773, 0.7244], ["O", 0.9171, 0.6332, 0.7023], ["O", 0.9033, 0.3629, 0.7732], ["O", 0.5934, 0.8163, 0.7662], ["O", 0.1421, 0.3421, 0.7269], ["O", 0.8058, 0.6746, 0.9602], ["Si", 0.9999, 0.8832, 0.7409], ["O", 0.0488, 0.9695, 0.7718], ["Hf", 0.6813, 0.6945, 0.7581], ["Si", 0.0462, 0.9508, 0.9325], ["N", 0.0341, 0.0873, 0.8172], ["O", 0.9006, 0.8674, 0.9141], ["O", 0.7981, 0.0741, 0.7672], ["O", 0.6413, 0.3243, 0.7824], ["O", 0.2046, 0.3458, 0.8928], ["Hf", 0.3512, 0.3449, 0.6827], ["Hf", 0.6996, 0.5359, 0.6912], ["Hf", 0.7019, 0.9528, 0.8002], ["O", 0.8257, 0.679, 0.6583], ["O", 0.3729, 0.8882, 0.9135], ["O", 0.3298, 0.5969, 0.8671], ["O", 0.9146, 0.9151, 0.7154], ["N", 0.5408, 0.5064, 0.7736], ["N", 0.7854, 0.8145, 0.8006], ["Hf", 0.9303, 0.5467, 0.7417], ["O", 0.6188, 0.6487, 0.9142], ["N", 0.1471, 0.9167, 0.7223], ["Si", 0.9605, 0.1389, 0.8439], ["O", 0.9444, 0.3935, 0.7164], ["Si", 0.9657, 0.9241, 0.8045], ["Si", 0.4361, 0.3108, 0.8554], ["Si", 0.0083, 0.3817, 0.9431], ["O", 0.286, 0.9838, 0.8167], ["O", 0.4936, 0.0178, 0.6606], ["O", 0.0146, 0.3057, 0.8422], ["O", 0.355, 0.6426, 0.9261]]}, "definitions": "The barrier for holes is the channel's valence edge less the insulator's, and that for electrons is the insulator's conduction edge less the channel's. By our own rule, the glass's valence edge passes over one filled level for every 20 anions, which in oxides usually puts it 0.2 to 0.7 eV under the highest, and with nitrogen can put it further. Its conduction edge passes over up to as many empty levels that are spread over fewer than ten atoms.", "run_times": ["r²SCAN and HSE06 on the channel's crystal (4 atoms): 11 s on 16 vCPUs (Intel Xeon).", "melt, quench and vibrations of the glass with PET-MAD, 6 runs (107 atoms): 1,753 to 2,466 s each on 4 vCPUs (AMD EPYC).", "r²SCAN relaxation of the glass in the DFT code, 6 runs (107 atoms): 233 to 1,098 s each on 16 vCPUs (Intel Xeon).", "levels of the glass in the DFT code, once with HSE06 and twice with dielectric-dependent PBE0, 6 runs (107 atoms): 593 to 858 s each on 16 vCPUs (Intel Xeon).", "melt and quench of the insulator on the channel with PET-MAD, 10 runs (289 atoms): 1,065 to 2,572 s each on 16 vCPUs (AMD EPYC).", "r²SCAN relaxation of the stack in the DFT code, 10 runs (379 atoms): 471 to 1,973 s each on 16 vCPUs (AMD EPYC, Intel Xeon)."]}